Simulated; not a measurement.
{"formula": "Ta3WRu2", "space_group": "P4/mmm", "property": "plasma frequency and Fermi velocity", "method": {"name": "r²SCAN", "program": "The DFT code and BoltzTraP2 26.3.1", "known_error": "In our tests on 28 metals, its plasma frequencies missed the measured ones by 13% in the median and were mostly too high, most of all in the magnets Fe and FeSn, at 1.7 and 2.6 times the measured."}, "notes": ["BoltzTraP2 interpolated the bands from 1280 irreducible k-points. The sums over the Fermi surface are at 300 K, without spin–orbit coupling. The plasma frequency is Drude's, unscreened. All electrons are taken to have one mean free path λ, which isn't calculated. Correlations that make electrons heavier are left out.", "These are the figures of the magnetic order that is given, and can change much with that order."], "caution": "The crystal's structure or ground state is in some doubt; see the notes after the results.", "values": {"plasma_frequency_eV": 4.02, "rms_fermi_velocity_1e5_m_per_s": 4.32, "resistivity_times_mean_free_path_1e-16_ohm_m2": 14.5, "lowest_plasma_frequency_eV": 3.07, "highest_plasma_frequency_eV": 4.43, "resistivity_times_mean_free_path_along_best_axis_1e-16_ohm_m2": 11.9, "resistivity_times_mean_free_path_along_worst_axis_1e-16_ohm_m2": 25.9, "spin_polarisation_of_current_percent": 10}, "structure": {"cell": {"a": 3.19, "c": 9.497}, "sites": [["Ta", "1a", 0, 0, 0], ["Ta", "2g", 0, 0, 0.3353], ["W", "1d", 0.5, 0.5, 0.5], ["Ru", "2h", 0.5, 0.5, 0.1606]], "relaxed_in": "r²SCAN", "starting_structure": "a calculated one from the Alexandria database"}, "ground_state": {"method": "r²SCAN", "program": "dft", "energy_above_hull_meV_per_atom": 27, "magnetic_order": "ferromagnetic", "kind_of_order_is_decided_in_this_method": false}, "notes_on_the_results": {"notes": ["The plasma frequency is 4.43 eV in the ab plane and 3.07 along c, with a root mean square of 4.02.", "The resistivity times λ is 11.9 × 10⁻¹⁶ Ω m² in the ab plane and 25.9 along c, with a harmonic mean of 14.5.", "The mean plasma frequency is 2.99 eV for the majority spin and 2.70 eV for the minority spin, which add in squares. In these sums the two spins have 0.37 and 0.17 states per eV and atom, with root-mean-square velocities of 3.86 and 5.21 × 10⁵ m/s. With one relaxation time, the current's spin polarisation is 10%, in favour of the majority spin.", "The remaining notes are on the crystal's structure and ground state.", "Another structure of this formula, one built by analogy with a form of Ta₃Nb₂W, in space group Imma, lies 18 meV per atom below the crystal.", "The magnetic order is undecided, since the lowest states are too close to rank with confidence. DFT often gives a metal weak moments that the real one lacks, so this one's may not be real."]}, "run_times": {"this_property": ["r²SCAN single point with band energies (6 atoms, 968 k-points, bands at 84 k-points, spin-polarised): 26 s on 4 vCPUs (Intel Xeon).", "r²SCAN single point with band energies, 7 runs (6 atoms, 968 k-points, spin-polarised): from 9 s (bands at 216 k-points) to 14 s (bands at 320 k-points) on 16 vCPUs (AMD EPYC), summing to 74 s.", "BoltzTraP2, band interpolation and Boltzmann transport, 4 runs (6 atoms): from 9 s (15 bands, 84 irreducible k-points) to 23 s (12 bands, 1,280 irreducible k-points) on 4 vCPUs (AMD EPYC), summing to 55 s.", "Together these used 25 vCPU-minutes."]}}